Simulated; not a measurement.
{"series": "on hydroxylated monoclinic HfO₂(-111), with 2.3 terminal OH and 2.3 bridging OH per nm²: a precursor of Si binds at O–H and loses SiH₃ as SiH₄", "what_changes": "the rest of the precursor", "about": "These values are gathered from the members' own records, and the series may have further members that aren't given here. A pair of members is compared in the methods that have both. The methods disagree on it if two put it in opposite orders, each by more than any stated margin, and it's otherwise too close to tell if one is within that margin. Signs are counted likewise. A percentage is null where the mean size is within the margin. Agreement between methods doesn't show that they're right.", "quantities": [{"quantity": "the barrier from the lowest earlier minimum on the surface to the saddle, in eV", "methods_and_checks": ["Plane-wave PAW DFT on slabs in VASP 6.6.1, with no zero-point terms. A learned potential proposed the structures, r²SCAN+rVV10 converged them, and any other method is a single point on those. This sort of step missed our check against measurements. Against 4 measured apparent activation energies, of silanes with silica's OH and of water with Al–CH₃, with zero-point terms added, r²SCAN+rVV10 was off by 0.27 eV on average (31% of their mean size), and too low in 2. On the same structures the error was 0.26 eV (30%) in HSE06-D3(BJ), 0.28 eV (33%) in rev-vdW-DF2, 0.48 eV (56%) in RPBE. Of 5 differences over 0.3 eV between those cases, r²SCAN+rVV10 had the right sign in 3, and was off by 0.45 eV (55%) on average. One reference was measured in supercritical CO₂, and one is our slope through two measured rates. No barrier of a metal precursor, or on a nitride, was checked. As a rough test of energies, one molecule's ligand exchanges in r²SCAN+rVV10 released this share of a whole cycle's measured heat, which includes the film's condensation: 72% for Al₂O₃. These checks, and any counts of repeated searches, are from calculations in our DFT code, another code. On our DFT code's structures for 81 cases, VASP's barriers and energies differed from that code's by a mean 0.016 eV in r²SCAN+rVV10 (1.4% of their mean size), by 0.009 eV or less in HSE06-D3(BJ) and RPBE (under 1%), and by 0.031 eV in rev-vdW-DF2 (3%). In the 38 quickest of 64 cases that were repeated whole, r²SCAN+rVV10's values differed by a median 0.013 eV (1%). But three of those searches ended with another path or site, and had values up to fourfold, or 1.5 eV, apart. RPBE has no dispersion term, so can put a state that dispersion binds, as it does a large adsorbed molecule, far too high. The methods' agreement is therefore also counted without it."], "members": [{"member": "Si₂H₆", "r²SCAN+rVV10": 0.75, "HSE06-D3(BJ)": 0.73, "rev-vdW-DF2": 0.77, "RPBE": 0.9}, {"member": "Si₃H₈", "r²SCAN+rVV10": 0.91, "HSE06-D3(BJ)": 0.87, "rev-vdW-DF2": 0.9, "RPBE": 0.97}], "agreement": {"margin": 0.03, "all methods but RPBE": {"on_each_member's_sign": {"agree": 2, "disagree": 0}, "on_each_pair's_order": {"agree": 1, "disagree": 0}}, "all methods": {"on_each_member's_sign": {"agree": 2, "disagree": 0}, "on_each_pair's_order": {"agree": 1, "disagree": 0}}, "HSE06-D3(BJ) against r²SCAN+rVV10": {"on_each_member's_sign": {"agree": 2, "disagree": 0}, "on_each_pair's_order": {"agree": 1, "disagree": 0}, "mean_difference": -0.03, "mean_absolute_difference_as_percent_of_the_mean_size": 3.6, "mean_absolute_difference_in_changes_between_members_as_percent_of_their_mean_size": 12.5}, "rev-vdW-DF2 against r²SCAN+rVV10": {"on_each_member's_sign": {"agree": 2, "disagree": 0}, "on_each_pair's_order": {"agree": 1, "disagree": 0}, "mean_difference": 0.005, "mean_absolute_difference_as_percent_of_the_mean_size": 1.8, "mean_absolute_difference_in_changes_between_members_as_percent_of_their_mean_size": 18.8}, "RPBE against r²SCAN+rVV10": {"on_each_member's_sign": {"agree": 2, "disagree": 0}, "on_each_pair's_order": {"agree": 1, "disagree": 0}, "mean_difference": 0.105, "mean_absolute_difference_as_percent_of_the_mean_size": 12.7, "mean_absolute_difference_in_changes_between_members_as_percent_of_their_mean_size": 56.3}}}, {"quantity": "the largest rise on the whole way from the reactants to the products, any desorption included, in eV", "methods_and_checks": ["Plane-wave PAW DFT on slabs in VASP 6.6.1, with no zero-point terms. A learned potential proposed the structures, r²SCAN+rVV10 converged them, and any other method is a single point on those. This sort of step missed our check against measurements. Against 4 measured apparent activation energies, of silanes with silica's OH and of water with Al–CH₃, with zero-point terms added, r²SCAN+rVV10 was off by 0.27 eV on average (31% of their mean size), and too low in 2. On the same structures the error was 0.26 eV (30%) in HSE06-D3(BJ), 0.28 eV (33%) in rev-vdW-DF2, 0.48 eV (56%) in RPBE. Of 5 differences over 0.3 eV between those cases, r²SCAN+rVV10 had the right sign in 3, and was off by 0.45 eV (55%) on average. One reference was measured in supercritical CO₂, and one is our slope through two measured rates. No barrier of a metal precursor, or on a nitride, was checked. As a rough test of energies, one molecule's ligand exchanges in r²SCAN+rVV10 released this share of a whole cycle's measured heat, which includes the film's condensation: 72% for Al₂O₃. These checks, and any counts of repeated searches, are from calculations in our DFT code, another code. On our DFT code's structures for 81 cases, VASP's barriers and energies differed from that code's by a mean 0.016 eV in r²SCAN+rVV10 (1.4% of their mean size), by 0.009 eV or less in HSE06-D3(BJ) and RPBE (under 1%), and by 0.031 eV in rev-vdW-DF2 (3%). In the 38 quickest of 64 cases that were repeated whole, r²SCAN+rVV10's values differed by a median 0.013 eV (1%). But three of those searches ended with another path or site, and had values up to fourfold, or 1.5 eV, apart. RPBE has no dispersion term, so can put a state that dispersion binds, as it does a large adsorbed molecule, far too high. The methods' agreement is therefore also counted without it."], "members": [{"member": "Si₂H₆", "r²SCAN+rVV10": 0.75, "HSE06-D3(BJ)": 0.73, "rev-vdW-DF2": 0.77, "RPBE": 1.17}, {"member": "Si₃H₈", "r²SCAN+rVV10": 0.91, "HSE06-D3(BJ)": 0.87, "rev-vdW-DF2": 0.9, "RPBE": 1.27}], "agreement": {"margin": 0.03, "all methods but RPBE": {"on_each_member's_sign": {"agree": 2, "disagree": 0}, "on_each_pair's_order": {"agree": 1, "disagree": 0}}, "all methods": {"on_each_member's_sign": {"agree": 2, "disagree": 0}, "on_each_pair's_order": {"agree": 1, "disagree": 0}}, "HSE06-D3(BJ) against r²SCAN+rVV10": {"on_each_member's_sign": {"agree": 2, "disagree": 0}, "on_each_pair's_order": {"agree": 1, "disagree": 0}, "mean_difference": -0.03, "mean_absolute_difference_as_percent_of_the_mean_size": 3.6, "mean_absolute_difference_in_changes_between_members_as_percent_of_their_mean_size": 12.5}, "rev-vdW-DF2 against r²SCAN+rVV10": {"on_each_member's_sign": {"agree": 2, "disagree": 0}, "on_each_pair's_order": {"agree": 1, "disagree": 0}, "mean_difference": 0.005, "mean_absolute_difference_as_percent_of_the_mean_size": 1.8, "mean_absolute_difference_in_changes_between_members_as_percent_of_their_mean_size": 18.8}, "RPBE against r²SCAN+rVV10": {"on_each_member's_sign": {"agree": 2, "disagree": 0}, "on_each_pair's_order": {"agree": 1, "disagree": 0}, "mean_difference": 0.39, "mean_absolute_difference_as_percent_of_the_mean_size": 47.0, "mean_absolute_difference_in_changes_between_members_as_percent_of_their_mean_size": 37.5}}}, {"quantity": "the saddle's energy from the gas, in eV", "methods_and_checks": ["Plane-wave PAW DFT on slabs in VASP 6.6.1, with no zero-point terms. A learned potential proposed the structures, r²SCAN+rVV10 converged them, and any other method is a single point on those. This sort of step missed our check against measurements. Against 4 measured apparent activation energies, of silanes with silica's OH and of water with Al–CH₃, with zero-point terms added, r²SCAN+rVV10 was off by 0.27 eV on average (31% of their mean size), and too low in 2. On the same structures the error was 0.26 eV (30%) in HSE06-D3(BJ), 0.28 eV (33%) in rev-vdW-DF2, 0.48 eV (56%) in RPBE. Of 5 differences over 0.3 eV between those cases, r²SCAN+rVV10 had the right sign in 3, and was off by 0.45 eV (55%) on average. One reference was measured in supercritical CO₂, and one is our slope through two measured rates. No barrier of a metal precursor, or on a nitride, was checked. As a rough test of energies, one molecule's ligand exchanges in r²SCAN+rVV10 released this share of a whole cycle's measured heat, which includes the film's condensation: 72% for Al₂O₃. These checks, and any counts of repeated searches, are from calculations in our DFT code, another code. On our DFT code's structures for 81 cases, VASP's barriers and energies differed from that code's by a mean 0.016 eV in r²SCAN+rVV10 (1.4% of their mean size), by 0.009 eV or less in HSE06-D3(BJ) and RPBE (under 1%), and by 0.031 eV in rev-vdW-DF2 (3%). In the 38 quickest of 64 cases that were repeated whole, r²SCAN+rVV10's values differed by a median 0.013 eV (1%). But three of those searches ended with another path or site, and had values up to fourfold, or 1.5 eV, apart. RPBE has no dispersion term, so can put a state that dispersion binds, as it does a large adsorbed molecule, far too high. The methods' agreement is therefore also counted without it."], "members": [{"member": "Si₂H₆", "r²SCAN+rVV10": 0.01, "HSE06-D3(BJ)": -0.14, "rev-vdW-DF2": 0.13, "RPBE": 1.17}, {"member": "Si₃H₈", "r²SCAN+rVV10": 0.03, "HSE06-D3(BJ)": -0.18, "rev-vdW-DF2": 0.14, "RPBE": 1.27}], "agreement": {"margin": 0.03, "all methods but RPBE": {"on_each_member's_sign": {"agree": 0, "disagree": 2}, "on_each_pair's_order": {"agree": 0, "disagree": 0, "too_close_to_tell": 1}}, "all methods": {"on_each_member's_sign": {"agree": 0, "disagree": 2}, "on_each_pair's_order": {"agree": 0, "disagree": 1}}, "HSE06-D3(BJ) against r²SCAN+rVV10": {"on_each_member's_sign": {"agree": 0, "disagree": 0, "too_close_to_tell": 2}, "on_each_pair's_order": {"agree": 0, "disagree": 0, "too_close_to_tell": 1}, "mean_difference": -0.18, "mean_absolute_difference_as_percent_of_the_mean_size": null, "mean_absolute_difference_in_changes_between_members_as_percent_of_their_mean_size": null}, "rev-vdW-DF2 against r²SCAN+rVV10": {"on_each_member's_sign": {"agree": 0, "disagree": 0, "too_close_to_tell": 2}, "on_each_pair's_order": {"agree": 0, "disagree": 0, "too_close_to_tell": 1}, "mean_difference": 0.115, "mean_absolute_difference_as_percent_of_the_mean_size": null, "mean_absolute_difference_in_changes_between_members_as_percent_of_their_mean_size": null}, "RPBE against r²SCAN+rVV10": {"on_each_member's_sign": {"agree": 0, "disagree": 0, "too_close_to_tell": 2}, "on_each_pair's_order": {"agree": 0, "disagree": 0, "too_close_to_tell": 1}, "mean_difference": 1.2, "mean_absolute_difference_as_percent_of_the_mean_size": null, "mean_absolute_difference_in_changes_between_members_as_percent_of_their_mean_size": null}}}, {"quantity": "the adsorption energy, in eV", "methods_and_checks": ["Plane-wave PAW DFT on slabs in VASP 6.6.1, with no zero-point terms. A learned potential proposed the structures, r²SCAN+rVV10 converged them, and any other method is a single point on those. This sort of step missed our check against measurements. Against 4 measured apparent activation energies, of silanes with silica's OH and of water with Al–CH₃, with zero-point terms added, r²SCAN+rVV10 was off by 0.27 eV on average (31% of their mean size), and too low in 2. On the same structures the error was 0.26 eV (30%) in HSE06-D3(BJ), 0.28 eV (33%) in rev-vdW-DF2, 0.48 eV (56%) in RPBE. Of 5 differences over 0.3 eV between those cases, r²SCAN+rVV10 had the right sign in 3, and was off by 0.45 eV (55%) on average. One reference was measured in supercritical CO₂, and one is our slope through two measured rates. No barrier of a metal precursor, or on a nitride, was checked. As a rough test of energies, one molecule's ligand exchanges in r²SCAN+rVV10 released this share of a whole cycle's measured heat, which includes the film's condensation: 72% for Al₂O₃. These checks, and any counts of repeated searches, are from calculations in our DFT code, another code. On our DFT code's structures for 81 cases, VASP's barriers and energies differed from that code's by a mean 0.016 eV in r²SCAN+rVV10 (1.4% of their mean size), by 0.009 eV or less in HSE06-D3(BJ) and RPBE (under 1%), and by 0.031 eV in rev-vdW-DF2 (3%). In the 38 quickest of 64 cases that were repeated whole, r²SCAN+rVV10's values differed by a median 0.013 eV (1%). But three of those searches ended with another path or site, and had values up to fourfold, or 1.5 eV, apart. RPBE has no dispersion term, so can put a state that dispersion binds, as it does a large adsorbed molecule, far too high. The methods' agreement is therefore also counted without it."], "members": [{"member": "Si₂H₆", "r²SCAN+rVV10": -0.74, "HSE06-D3(BJ)": -0.87, "rev-vdW-DF2": -0.65, "RPBE": 0.27}, {"member": "Si₃H₈", "r²SCAN+rVV10": -0.88, "HSE06-D3(BJ)": -1.05, "rev-vdW-DF2": -0.76, "RPBE": 0.3}], "agreement": {"margin": 0.03, "all methods but RPBE": {"on_each_member's_sign": {"agree": 2, "disagree": 0}, "on_each_pair's_order": {"agree": 1, "disagree": 0}}, "all methods": {"on_each_member's_sign": {"agree": 0, "disagree": 2}, "on_each_pair's_order": {"agree": 0, "disagree": 0, "too_close_to_tell": 1}}, "HSE06-D3(BJ) against r²SCAN+rVV10": {"on_each_member's_sign": {"agree": 2, "disagree": 0}, "on_each_pair's_order": {"agree": 1, "disagree": 0}, "mean_difference": -0.15, "mean_absolute_difference_as_percent_of_the_mean_size": 18.5, "mean_absolute_difference_in_changes_between_members_as_percent_of_their_mean_size": 28.6}, "rev-vdW-DF2 against r²SCAN+rVV10": {"on_each_member's_sign": {"agree": 2, "disagree": 0}, "on_each_pair's_order": {"agree": 1, "disagree": 0}, "mean_difference": 0.105, "mean_absolute_difference_as_percent_of_the_mean_size": 13.0, "mean_absolute_difference_in_changes_between_members_as_percent_of_their_mean_size": 21.4}, "RPBE against r²SCAN+rVV10": {"on_each_member's_sign": {"agree": 0, "disagree": 2}, "on_each_pair's_order": {"agree": 0, "disagree": 0, "too_close_to_tell": 1}, "mean_difference": 1.09, "mean_absolute_difference_as_percent_of_the_mean_size": 135.2, "mean_absolute_difference_in_changes_between_members_as_percent_of_their_mean_size": 121.4}}}, {"quantity": "the reaction energy, in eV", "methods_and_checks": ["Plane-wave PAW DFT on slabs in VASP 6.6.1, with no zero-point terms. A learned potential proposed the structures, r²SCAN+rVV10 converged them, and any other method is a single point on those. This sort of step missed our check against measurements. Against 4 measured apparent activation energies, of silanes with silica's OH and of water with Al–CH₃, with zero-point terms added, r²SCAN+rVV10 was off by 0.27 eV on average (31% of their mean size), and too low in 2. On the same structures the error was 0.26 eV (30%) in HSE06-D3(BJ), 0.28 eV (33%) in rev-vdW-DF2, 0.48 eV (56%) in RPBE. Of 5 differences over 0.3 eV between those cases, r²SCAN+rVV10 had the right sign in 3, and was off by 0.45 eV (55%) on average. One reference was measured in supercritical CO₂, and one is our slope through two measured rates. No barrier of a metal precursor, or on a nitride, was checked. As a rough test of energies, one molecule's ligand exchanges in r²SCAN+rVV10 released this share of a whole cycle's measured heat, which includes the film's condensation: 72% for Al₂O₃. These checks, and any counts of repeated searches, are from calculations in our DFT code, another code. On our DFT code's structures for 81 cases, VASP's barriers and energies differed from that code's by a mean 0.016 eV in r²SCAN+rVV10 (1.4% of their mean size), by 0.009 eV or less in HSE06-D3(BJ) and RPBE (under 1%), and by 0.031 eV in rev-vdW-DF2 (3%). In the 38 quickest of 64 cases that were repeated whole, r²SCAN+rVV10's values differed by a median 0.013 eV (1%). But three of those searches ended with another path or site, and had values up to fourfold, or 1.5 eV, apart. RPBE has no dispersion term, so can put a state that dispersion binds, as it does a large adsorbed molecule, far too high. The methods' agreement is therefore also counted without it."], "members": [{"member": "Si₂H₆", "note": "In rev-vdW-DF2 and RPBE another of its products lies lower.", "r²SCAN+rVV10": -1.35, "HSE06-D3(BJ)": -1.42, "rev-vdW-DF2": -1.06, "RPBE": -0.36}, {"member": "Si₃H₈", "r²SCAN+rVV10": -1.39, "HSE06-D3(BJ)": -1.4, "rev-vdW-DF2": -1.23, "RPBE": -0.42}], "agreement": {"margin": 0.03, "all methods but RPBE": {"on_each_member's_sign": {"agree": 2, "disagree": 0}, "on_each_pair's_order": {"agree": 0, "disagree": 0, "too_close_to_tell": 1}}, "all methods": {"on_each_member's_sign": {"agree": 2, "disagree": 0}, "on_each_pair's_order": {"agree": 0, "disagree": 0, "too_close_to_tell": 1}}, "HSE06-D3(BJ) against r²SCAN+rVV10": {"on_each_member's_sign": {"agree": 2, "disagree": 0}, "on_each_pair's_order": {"agree": 0, "disagree": 0, "too_close_to_tell": 1}, "mean_difference": -0.04, "mean_absolute_difference_as_percent_of_the_mean_size": 2.9, "mean_absolute_difference_in_changes_between_members_as_percent_of_their_mean_size": 150.0}, "rev-vdW-DF2 against r²SCAN+rVV10": {"on_each_member's_sign": {"agree": 2, "disagree": 0}, "on_each_pair's_order": {"agree": 1, "disagree": 0}, "mean_difference": 0.225, "mean_absolute_difference_as_percent_of_the_mean_size": 16.4, "mean_absolute_difference_in_changes_between_members_as_percent_of_their_mean_size": 325.0}, "RPBE against r²SCAN+rVV10": {"on_each_member's_sign": {"agree": 2, "disagree": 0}, "on_each_pair's_order": {"agree": 1, "disagree": 0}, "mean_difference": 0.98, "mean_absolute_difference_as_percent_of_the_mean_size": 71.5, "mean_absolute_difference_in_changes_between_members_as_percent_of_their_mean_size": 50.0}}}]}